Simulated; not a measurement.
{"formula": "YPt2In", "space_group": "Amm2", "property": "plasma frequency and Fermi velocity", "method": {"name": "r²SCAN", "program": "The DFT code and BoltzTraP2 26.3.1", "known_error": "In our tests on 28 metals, its plasma frequencies missed the measured ones by 13% in the median and were mostly too high, most of all in the magnets Fe and FeSn, at 1.7 and 2.6 times the measured."}, "notes": ["BoltzTraP2 interpolated the bands from 434 irreducible k-points. The sums over the Fermi surface are at 300 K, without spin–orbit coupling. The plasma frequency is Drude's, unscreened. All electrons are taken to have one mean free path λ, which isn't calculated. Correlations that make electrons heavier are left out."], "caution": "The crystal's structure or ground state is in some doubt; see the notes after the results.", "structure": {"cell": {"a": 4.245, "b": 3.763, "c": 10.243}, "sites": [["Y", "2a", 0, 0, 0], ["Pt", "2a", 0, 0, 0.2726], ["Pt", "2b", 0.5, 0, 0.4414], ["In", "2b", 0.5, 0, 0.71]], "relaxed_in": "r²SCAN", "starting_structure": "a calculated one from the Alexandria database"}, "values": {"plasma_frequency_eV": 4.21, "rms_fermi_velocity_1e5_m_per_s": 6.7, "resistivity_times_mean_free_path_1e-16_ohm_m2": 20.5, "lowest_plasma_frequency_eV": 2.56, "highest_plasma_frequency_eV": 5.44, "resistivity_times_mean_free_path_along_best_axis_1e-16_ohm_m2": 13.0, "resistivity_times_mean_free_path_along_worst_axis_1e-16_ohm_m2": 42.7}, "ground_state": {"method": "r²SCAN", "program": "dft", "energy_above_hull_meV_per_atom": 52, "magnetic_order": "none"}, "notes_on_the_results": {"notes": ["The plasma frequency is 5.44 eV along a, 4.13 along b and 2.56 along c, with a root mean square of 4.21. On their own k-mesh, these sums have 0.31 states per eV and atom at the Fermi level.", "The resistivity times λ is 13.0 × 10⁻¹⁶ Ω m² along a, 21.8 along b and 42.7 along c, with a harmonic mean of 20.5.", "The remaining notes are on the crystal's structure and ground state.", "The crystal lies 52 meV per atom above another structure of this formula, one from the Materials Project in space group P6_3/mmc."]}, "run_times": {"this_property": ["r²SCAN single point with band energies, 3 runs (4 atoms, 576 k-points): from 17 s (bands at 156 k-points) to 29 s (bands at 434 k-points) on 4 vCPUs (Intel Xeon), summing to 73 s.", "BoltzTraP2, band interpolation and Boltzmann transport, 2 runs (4 atoms, 3 bands): 7 s (156 irreducible k-points) and 7 s (434 irreducible k-points) on 4 vCPUs (AMD EPYC).", "Together these used 5.8 vCPU-minutes."]}}